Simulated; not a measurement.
{"formula": "Y4PI5", "space_group": "C2/m", "property": "relaxed structure and formation energy", "method": {"name": "r²SCAN+rVV10", "program": "our DFT code"}, "notes": ["A learned potential took the relaxation's first steps, and DFT finished it. No distortion of lower symmetry was looked for, except any that an order of spins or orbitals brings, so the crystal may be unstable against one.", "The values with spin–orbit coupling rest on a further run, with no atom moved. All the others leave it out. In our tests on six compounds, our DFT code and VASP differed by 0.01 eV per atom on average in the coupling's effect on the formation energy.", "The hull is built from a list of measured and predicted phases of these elements, in the same method. Most of those were relaxed by a learned potential and then loosely by DFT, which in a few left the potential's cell as it was.", "In our tests the cohesive energies of 22 transition metals missed by 0.4 eV per atom on average, and a compound carries its elements' errors in proportion.", "The states at the Fermi level are averaged over about 0.1 eV.", "A label such as Y1 counts that element's sites, in the structure's order.", "Our list of phases has no other structure of this formula, so none was compared."], "values": {"formation_energy_eV_per_atom": -1.554, "energy_above_hull_meV_per_atom": 6, "cohesive_energy_eV_per_atom": 4.37, "band_gap_eV": 0.0, "states_at_fermi_level_per_eV_per_atom": 0.28, "unenhanced_sommerfeld_coefficient_mJ_per_K2_per_mol_of_atoms": 0.67, "density_g_per_cm3": 5.27, "volume_Å3_per_atom": 32.18, "magnetic_order": "none", "formation_energy_with_spin_orbit_eV_per_atom": -1.54, "band_gap_with_spin_orbit_eV": 0.0, "states_at_fermi_level_with_spin_orbit_per_eV_per_atom": 0.28, "dimensions_of_bonding": 3, "is_polar": false, "nearest_neighbours_Å": {"Y–P": 2.63, "Y–I": 3.07}, "neighbours": {"Y1": "1 P at 2.63 Å and 5 I (2 at 3.07, 2 at 3.11 and 1 at 3.35 Å) [YPI₅ octahedron, angles 80 to 99°]", "Y2": "2 P at 2.72 Å (98° apart), 4 I (1 at 3.10, 1 at 3.17 and 2 at 3.25 Å) and 1 Y at 3.55 Å [YP₂I₄ octahedron, angles 78 to 98°]", "P": "6 Y (2 at 2.63 and 4 at 2.72 Å)", "I1": "4 Y at 3.25 Å", "I2": "4 Y (2 at 3.11, 1 at 3.17 and 1 at 3.35 Å)", "I3": "3 Y (2 at 3.07 and 1 at 3.10 Å)"}, "lowest_mixture_of_other_formulas": [{"formula": "Y7PI12", "space_group": "R-3", "share_of_atoms": 0.6, "formation_energy_eV_per_atom": -1.567, "structure_is_from": "Alexandria"}, {"formula": "Y2PI2", "space_group": "P-3m1", "share_of_atoms": 0.35, "formation_energy_eV_per_atom": -1.771, "structure_is_by_analogy": true}, {"formula": "Y", "share_of_atoms": 0.05}], "energy_above_that_mixture_meV_per_atom": 6}, "structure": {"cell": {"a": 18.702, "b": 4.113, "c": 8.59, "beta": 103.13}, "sites": [["Y", "4i", 0.1443, 0, 0.0731], ["Y", "4i", 0.5, 0, 0.2064], ["P", "2a", 0, 0, 0], ["I", "2c", 0, 0, 0.5], ["I", "4i", 0.3283, 0, 0.1781], ["I", "4i", 0.3319, 0, 0.6554]], "relaxed_in": "r²SCAN+rVV10", "before_relaxation": {"source": "a calculated one from the Alexandria database", "space_group": "C2/m", "cell": {"a": 19.073, "b": 4.138, "c": 8.732, "beta": 102.71}, "sites": [["Y", "4i", 0.1417, 0, 0.0711], ["Y", "4i", 0.4995, 0, 0.204], ["P", "2a", 0, 0, 0], ["I", "2c", 0, 0, 0.5], ["I", "4i", 0.329, 0, 0.1734], ["I", "4i", 0.3348, 0, 0.6621]]}}, "notes_on_the_results": {"notes": ["Through its 1 P and 5 I, Y1 shares edges with 8 Y, and corners with 2 Y (Y–P/I–Y 169 to 180°). Through its 2 P and 4 I, Y2 shares edges with 8 Y, and corners with 5 Y (Y–P/I–Y 169 to 180°).", "The formation energy is relative to hcp Y (ferromagnetic in r²SCAN+rVV10, unlike the real metal; the moments lower that metal by about 40 meV per Y atom), black P (measured enthalpies usually start from red P or else from white P, which lies higher) and solid I₂.", "The relaxed crystal is itself among the listed phases, one from Alexandria.", "No lower state came from starting with parallel spins.", "It has no gap, as the valence and conduction bands overlap, by at least 0.26 eV.", "With spin–orbit coupling it has no gap, as the valence and conduction bands overlap by at least 0.25 eV. Without it there is none, as they overlap by at least 0.26 eV. The two overlaps come from different k-points, so a change in them needn't all be the coupling's."], "on_the_method": {"known_error": "On compounds with a large volume per atom in our tests, it missed measured formation enthalpies by 0.06 eV per atom and volumes by 1.7% on average. Its competing phases and elements may have used any of our builds. Put on one zero, their energies agreed within 0.13 meV per atom in nine of ten, but about one magnetic run in fifty ended in another state."}}, "run_times": {"relaxation_and_ground_state": ["The learned potential PET-MAD, first guess at the structure, which DFT may not use (10 atoms): 14 s on 4 vCPUs (Intel Xeon).", "Our DFT code, r²SCAN+rVV10 single point, 3 runs (10 atoms): from 15 s (36 k-points, spin-polarised) to 44 s (80 k-points, spin-polarised, light settings) on 4 vCPUs, summing to 77 s.", "Our DFT code, r²SCAN+rVV10 single point (10 atoms, 80 k-points, spin-polarised, light settings): 9 s on 16 vCPUs (Intel Xeon).", "Our DFT code, r²SCAN+rVV10 single point (10 atoms, 288 k-points): 3 s on one H100 GPU.", "Our DFT code, r²SCAN+rVV10 relaxation (10 atoms, 135 k-points, 6 steps): 10 s on 16 vCPUs (AMD EPYC).", "Our DFT code, r²SCAN+rVV10 single point with band energies (10 atoms, 160 k-points, bands at 225 k-points): 3 s on one H100 GPU.", "Our DFT code, r²SCAN+rVV10 single point with band energies, 2 runs (10 atoms, 160 k-points): 18 s (bands at 25 k-points) and 25 s (bands at 11 k-points) on 4 vCPUs.", "Our DFT code, r²SCAN+rVV10 single point with density of states (10 atoms, 80 k-points, 640-point k-mesh for the density of states): 1.7 min on 4 vCPUs (AMD EPYC 7R43).", "Our DFT code, r²SCAN+rVV10+SOC single point with density of states (10 atoms, 80 k-points, 640-point k-mesh for the density of states): 4 s on one H100 GPU.", "Our DFT code, r²SCAN+rVV10+SOC single point with band energies (10 atoms, 80 k-points, bands at 13 k-points): 57 s on 4 vCPUs (AMD EPYC).", "Together these used 25 vCPU-minutes and 10 s of an H100."]}}